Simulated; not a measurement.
{"formula": "Co2O(CO3)2", "space_group": "C2", "property": "Bader charges", "method": {"name": "r²SCAN+U (U = 2.3 eV on Co), with Bader's analysis of the density", "program": "our DFT code", "known_error": "In our tests on over 100 crystals, our DFT code's and VASP's mean charges of an element differed by 0.01 e in the median, and by about 0.3 e at most, in perchlorates, where our DFT code's match a calculation with all the electrons."}, "notes": ["Sites are numbered by element in the order of the structure's list, and are given only where an element's atoms differ by 0.05 e or more.", "A Bader charge is not an oxidation state: in a salt it's usually smaller, and in an alloy it also counts how the atoms share the space.", "Our own script averages the atoms' charges, and gives any maximum of the density on a bond between two like atoms of a non-metal or metalloid to those atoms.", "The remaining notes are on the crystal's structure and ground state.", "In our tests on oxides, the gap in r²SCAN with a U missed measured ones by 0.5 eV on average, and was about as often too wide as too narrow.", "r²SCAN+U can choose the wrong magnetic order, or give one to a crystal that really has none."], "caution": "The crystal's structure or ground state is in some doubt; see the notes after the results.", "structure": {"cell": {"a": 13.144, "b": 8.071, "c": 10.303, "beta": 88.66}, "sites": [["Co", "4c", -0.0045, 0, 0.1671], ["Co", "4c", 0.1573, 0.4956, 0.6069], ["Co", "4c", 0.1922, 0.5301, 0.2779], ["C", "4c", -0.0156, 0.3381, 0.7355], ["C", "4c", 0.1392, 0.813, 0.7328], ["C", "4c", 0.1813, 0.8492, 0.2381], ["O", "2a", 0, -0.0042, 0], ["O", "4c", 0.0369, 0.2089, 0.7565], ["O", "4c", 0.0234, 0.4533, 0.6621], ["O", "4c", 0.1049, 0.3569, 0.2162], ["O", "4c", 0.0419, 0.8053, 0.733], ["O", "4c", 0.1366, 0.9858, 0.2233], ["O", "4c", 0.1514, 0.7147, 0.1813], ["O", "4c", 0.1947, 0.5084, 0.4456], ["O", "4c", 0.1969, 0.7008, 0.6878], ["O", "4c", 0.1762, 0.9471, 0.784], ["O", "4c", 0.2412, 0.333, 0.6881]], "relaxed_in": "r²SCAN+U (U = 2.3 eV on Co)", "starting_structure": "a calculated one from the Materials Project"}, "values": {"mean_charges_e": {"Co": 1.73, "C": 2.39, "O": -1.18}, "charges_of_unlike_sites_e": {"O1": -0.96, "O2": -1.23, "O3": -1.22, "O4": -1.2, "O5": -1.2, "O6": -1.21, "O7": -1.18, "O8": -0.97, "O9": -1.23, "O10": -1.22, "O11": -1.22}, "mean_basin_volumes_Å3": {"Co": 9.9, "C": 3.3, "O": 16.3}}, "ground_state": {"method": "r²SCAN+U", "program": "our DFT code", "energy_above_hull_meV_per_atom": 152, "magnetic_order": "antiferromagnetic"}, "notes_on_the_results": {"notes": ["The basins leave out 23% of the cell, where the density is under 0.001 electrons per bohr³.", "The remaining notes are on the crystal's structure and ground state.", "The crystal's relaxation moved far from the starting structure."]}, "run_times": {"this_property": ["Our DFT code, r²SCAN+U single point with Bader charges (33 atoms, 75 k-points, spin-polarised): 3.7 min on 16 vCPUs (AMD EPYC)."]}}